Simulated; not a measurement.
{"formula": "Y3Ru3Zn", "space_group": "Cmcm", "property": "orbital make-up of the electronic states", "method": {"name": "r²SCAN, with Löwdin's projections of the states", "program": "our DFT code", "known_error": "In our tests on 61 crystals, our DFT code and VASP agreed within 0.05 eV on a centre and 1 point on a share nine times in ten, but another choice of orbitals often changes a share by 10 to 60% of itself, and typically moves a centre by 0.1 eV, or by 0.3 for an early metal's d and 0.7 for a metal's p."}, "notes": ["Our DFT code projects the states on free atoms' orbitals, made orthogonal by Löwdin's method, and our own script averages over energy, so counts and shares are approximate.", "A shell's centre is the mean energy of the middle 80% of its filled states, over all its element's atoms, and its marks are the means around their 10% and 90% points. Its count includes its share of the bonds, so a formally empty shell has one too.", "In our tests against measurement (in arXiv:1505.05245 and arXiv:2007.11150), r²SCAN put the d states of Zn and Cd 1.6 to 3.2 eV too high.", "Energies are from the Fermi level, and states are counted down to −12 eV, or −17 for Y 4d and Zn 3d. A shell may have gaps between its marks, so its centre is a mean and needn't be a level. Weight in a distant band can pull a mark far out, and the centre too.", "Densities of states are of both spins, and are converged to about 5%, except beside narrow peaks and in dips. Those at the Fermi level are averaged over about 0.1 eV, so beside a steep edge they take in its tail.", "The rest of the states lies in shells that aren't named, such as most elements' outer s, or in no orbital, as between the atoms. Most metals' empty p shells aren't projected on, so their neighbours' counts and shares take in part of that weight.", "The d shell of Y is wide enough to take in part of the neighbours' states, so its weight in the filled states and at the Fermi level can be too high."], "structure": {"cell": {"a": 4.342, "b": 10.157, "c": 13.102}, "sites": [["Y", "4c", 0, 0.0008, 0.25], ["Y", "8f", 0, 0.2904, 0.1046], ["Ru", "4c", 0, 0.7022, 0.25], ["Ru", "8f", 0, 0.4215, 0.5913], ["Zn", "4a", 0, 0, 0]], "relaxed_in": "r²SCAN", "starting_structure": "a calculated one from the Alexandria database"}, "values": {"filled_shells": {"Y 4d": {"electrons_per_atom": 2.0, "centre_eV": -2.1, "lower_mark_eV": -4.0, "upper_mark_eV": -0.5}, "Ru 4d": {"electrons_per_atom": 7.5, "centre_eV": -2.23, "lower_mark_eV": -3.7, "upper_mark_eV": -0.7}, "Zn 3d": {"electrons_per_atom": 9.9, "centre_eV": -7.1, "lower_mark_eV": -7.2, "upper_mark_eV": -7.0}}, "states_at_the_fermi_level_per_eV_per_atom": 0.61, "mean_states_per_eV_per_atom_in_ranges_from_the_fermi_level": {"−1.5 to 0 eV": 0.89, "−0.3 to 0 eV": 0.59, "0 to 0.3 eV": 0.6, "0 to 1.5 eV": 0.83}, "shares_at_the_fermi_level_percent": {"Ru 4d": 55, "Y 4d": 29, "the rest": 15}, "states_at_the_fermi_level_per_eV_per_atom_of_its_element": {"Y 4d": 0.41, "Ru 4d": 0.79, "Zn 3d": 0.02}}, "ground_state": {"method": "r²SCAN", "program": "our DFT code", "energy_above_hull_meV_per_atom": 15, "magnetic_order": "none"}, "notes_on_the_results": {"notes": ["Within 1.5 eV of the Fermi level the density of states, per eV and atom and averaged over about 0.1 eV, is highest (1.41) at the lower end of that range. Within 1.5 eV of the Fermi level it is lowest (0.55) at +0.10 eV."]}, "run_times": {"this_property": ["Our DFT code, r²SCAN single point with density of states (14 atoms, 243 k-points, 1,445-point k-mesh for the density of states): 55 s on 16 vCPUs (AMD EPYC)."]}}